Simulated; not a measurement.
{"formula": "Cd2Zn2TeSe3", "space_group": "C2", "property": "refractive index and optical absorption", "method": {"name": "r²SCAN+rVV10 by independent particles, moved to HSE06's gap, without excitons, local fields, phonons or spin–orbit coupling", "program": "dft", "known_error": "In our tests on 54 crystals with direct gaps over 1.2 eV, it missed the refractive index measured below the gap by 3% on average, while Abbe numbers were about a quarter too high, and absorption near the edge was often only half the measured."}, "notes": ["The onsets share the error of HSE06's gap. In our tests on 150 semiconductors to which it gave 1 to 4 eV, HSE06 missed the measured gap by 0.3 eV on average, and was up to about 1 eV too narrow in ionic ones.", "The remaining notes are on the crystal's structure and ground state.", "The gap in r²SCAN+rVV10 is typically 20 to 30% too narrow, by our tests.", "With spin–orbit coupling a gap in r²SCAN+rVV10 is usually too narrow, so it needn't be nearer the real one than the gap without."], "caution": "Some of these results are doubtful; see the notes after them.", "values": {"refractive_index_at_long_wavelengths": 2.56, "electronic_permittivity": 6.53, "refractive_index_at_589_nm": 2.83, "refractive_index_at_589_nm_by_polarisation": {"at 12° from a": 2.82, "along b": 2.83, "at 15° from c": 2.84}, "birefringence_at_long_wavelengths": 0.026, "birefringence_at_589_nm": 0.023, "abbe_number": null, "onset_of_direct_absorption_at_1_per_μm_eV": 1.85, "onset_above_band_gap_eV": 0.07, "onset_of_direct_absorption_at_10_per_μm_eV": 3.2, "direct_absorption_at_589_nm_per_μm": 3.5, "efficiency_of_an_ideal_solar_cell_0.5_μm_thick_by_direct_absorption_percent": 24.8}, "structure": {"cell": {"a": 13.194, "b": 6.001, "c": 6.009, "beta": 116.52}, "sites": [["Cd", "4c", 0.1294, 0, 0.869], ["Zn", "4c", 0.1299, 0.5229, 0.3917], ["Te", "2a", 0, 0.2897, 0], ["Se", "2b", 0, 0.7364, 0.5], ["Se", "4c", 0.2499, 0.2645, 0.7224]], "relaxed_in": "r²SCAN+rVV10", "starting_structure": "a calculated one from the Open Quantum Materials Database"}, "ground_state": {"method": "r²SCAN+rVV10", "program": "dft", "energy_above_hull_meV_per_atom": 25, "magnetic_order": "none"}, "notes_on_the_results": {"notes": ["Every transition is moved up by 0.51 eV, which makes the least direct gap 1.78 eV, as in HSE06. That is also its band gap.", "The transition across r²SCAN+rVV10's least direct gap, at Γ, is allowed: its Kane energy 2|p|²/m is 3.76 eV, as a mean over polarisations. Another strong transition lies only 0.06 eV higher, and isn't counted.", "The polarisations' onsets lie close together: their spread, from where one reaches 1 per μm to where all do, is 0.07 eV.", "Up to 9 eV, the mean ε₂, smoothed, has a peak of 13 at 6.0 eV.", "Light of 589 nm lies above the direct gap, so the index there is the real part of a complex one, which we haven't tested and which can change fast with the wavelength. The mean index doesn't rise from 656 nm to 486, where it is 2.85 and 2.84, so it has no Abbe number.", "Sunlight (AM1.5G) offers 20.2 mA/cm² above the band gap of 1.78 eV, of which a film 500 nm thick on a mirror, with no reflection at its front, absorbs 18.3. With only the radiative loss of a perfect absorber with that gap, a film's efficiency would be 24.8%.", "Spin–orbit coupling, which is left out, narrows the least direct gap by 0.17 eV, and may move the onsets by as much. The absorption at 589 nm could then be much stronger."]}, "run_times": {"this_property": ["HSE06 single point (8 atoms, 75 k-points): 14 s on 16 vCPUs (AMD EPYC).", "r²SCAN+rVV10 single point with independent-particle optics, 2 runs (8 atoms, 75 k-points): 38 s (1 k-point for the optics, 13 empty bands) and 7.3 min (39 empty bands) on 4 vCPUs (AMD EPYC).", "Together these used 36 vCPU-minutes."]}}